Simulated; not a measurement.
{"formula": "BaAlNbO5", "space_group": "C2/c", "property": "refractive index and optical absorption", "method": {"name": "r²SCAN by independent particles, moved to HSE06's gap, without excitons, local fields, phonons or spin–orbit coupling", "program": "dft", "known_error": "In our tests on 54 crystals with direct gaps over 1.2 eV, it missed the refractive index measured below the gap by 3% on average, while Abbe numbers were about a quarter too high, and absorption near the edge was often only half the measured."}, "notes": ["The onsets share the error of HSE06's gap. In our tests on 35 oxides of early transition metals to which it gave over 4 eV, HSE06's gap was always wider than the measured one, mostly an edge of absorption, by 1.0 eV on average.", "Coordinates of k are in the reciprocal axes of the conventional cell.", "The remaining notes are on the crystal's structure and ground state.", "In a wide-gap oxide of Ti, V, Nb, Ta, Mo or W, the gap in r²SCAN is typically 0 to 15% below the measured edge of absorption, by our tests."], "structure": {"cell": {"a": 7.042, "b": 9.358, "c": 7.524, "beta": 114.39}, "sites": [["Ba", "4e", 0, 0.3321, 0.25], ["Al", "4e", 0, 0.6898, 0.25], ["Nb", "4a", 0, 0, 0], ["O", "4e", 0, 0.0556, 0.25], ["O", "8f", 0.0856, 0.1989, 0.605], ["O", "8f", 0.204, 0.4281, 0.8987]], "relaxed_in": "r²SCAN", "starting_structure": "a guess, made by putting other elements into a known structure and scaling its cell"}, "values": {"refractive_index_at_long_wavelengths": 1.98, "electronic_permittivity": 3.92, "refractive_index_at_589_nm": 2.03, "refractive_index_at_589_nm_by_polarisation": {"at 12° from a": 2.01, "along b": 2.02, "at 12° from c": 2.07}, "birefringence_at_long_wavelengths": 0.048, "birefringence_at_589_nm": 0.053, "abbe_number": 27, "onset_of_direct_absorption_at_1_per_μm_eV": 4.68, "onset_above_band_gap_eV": 0.19, "onset_of_direct_absorption_at_10_per_μm_eV": 5.0, "direct_absorption_at_589_nm_per_μm": 0, "efficiency_of_an_ideal_solar_cell_0.5_μm_thick_by_direct_absorption_percent": 0.0}, "ground_state": {"method": "r²SCAN", "program": "dft", "energy_above_hull_meV_per_atom": 56, "magnetic_order": "none"}, "notes_on_the_results": {"notes": ["Every transition is moved up by 1.02 eV, which makes the least direct gap 4.52 eV, as in HSE06. The band gap in HSE06 is 4.48 eV, and without phonons nothing is absorbed between the two.", "The transition across r²SCAN's least direct gap, at a point near k = (0.41, 0, 0), is forbidden or nearly so: its Kane energy 2|p|²/m is under 0.01 eV. The first transition at that point whose mean Kane energy is 1 eV or more lies 1.35 eV higher.", "Some polarisation reaches 1 per μm at 4.62 eV, and at 4.82 eV all of them do, a spread of 0.20 eV. The first polarisation lies nearly perpendicular to the bc plane and the last along b, 90° apart.", "Up to 12 eV, the mean ε₂, smoothed, has peaks of 6.1 at 5.6 eV and 4.4 at 10.5 eV."]}, "run_times": {"this_property": ["HSE06 single point with band energies (16 atoms, 24 k-points, bands at 6 k-points): 15 s on 16 vCPUs (AMD EPYC).", "r²SCAN single point with independent-particle optics, 2 runs (16 atoms, 84 k-points): 22 s (1 k-point for the optics, 49 empty bands) and 5.6 min (69 empty bands) on 4 vCPUs (AMD EPYC).", "Together these used 28 vCPU-minutes."]}}